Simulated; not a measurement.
{"formula": "Tl2SrF8", "space_group": "C2/m", "property": "spin–orbit splittings at the band edges", "method": {"name": "r²SCAN with spin–orbit coupling", "program": "dft", "known_error": "In our tests on 11 semiconductors with no atom heavier than tellurium, r²SCAN's split-off energies were typically 5% under the measured ones (in Carrier and Wei, arXiv:cond-mat/0403409), while its gaps are usually too narrow, and its spin splittings have had only one test against measurement (Sakano et al., arXiv:1205.3005)."}, "notes": ["The bands, and so the gap, were made self-consistent with spin–orbit coupling, with no atom moved.", "The crystal has an inversion, which with time reversal keeps every level twofold, so no band's spins are split.", "Coordinates of k are in the reciprocal axes of the conventional cell.", "The remaining notes are on the crystal's structure and ground state.", "The gap of a halide in r²SCAN is typically 25 to 35% too narrow, by our tests."], "structure": {"cell": {"a": 6.826, "b": 10.209, "c": 4.192, "beta": 101.75}, "sites": [["Tl", "4g", 0, 0.3233, 0], ["Sr", "2c", 0, 0, 0.5], ["F", "4h", 0, 0.2469, 0.5], ["F", "4i", 0.3801, 0, 0.7007], ["F", "8j", 0.188, 0.1333, 0.0714]], "relaxed_in": "r²SCAN", "starting_structure": "a calculated one, made by putting other elements into a structure from the Materials Project or the Crystallography Open Database and relaxing it with the learned potential PET-OMat"}, "values": {"r²SCAN_gap_without_the_coupling_eV": 2.96, "r²SCAN_gap_with_the_coupling_eV": 2.97, "valence_top_at": "near k = (0.46, 0.04, 0.29)", "conduction_bottom_at": "Γ", "valence_spin_splitting_meV": 0, "valence_spin_splitting_coefficient_α_eV_Å": 0, "conduction_spin_splitting_meV": 0, "conduction_spin_splitting_coefficient_α_eV_Å": 0}, "ground_state": {"method": "r²SCAN", "program": "dft", "energy_above_hull_meV_per_atom": 0, "magnetic_order": "none"}, "notes_on_the_results": {"notes": ["Without the coupling, neither edge is a threefold level that lies clear of the other bands, so no split-off energy is given."]}, "run_times": {"this_property": ["r²SCAN+SOC single point with band energies (11 atoms, 80 k-points, with a search for the band edges over many further k-points): 7 s on 16 vCPUs (AMD EPYC)."]}}